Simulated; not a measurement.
{"series": "Core levels after adsorption of thiophene on metals with adsorbed O", "what_changes": "the metal, with its usual cover of O", "about": "These values are gathered from the members' own records, and the series may have further members that aren't given here. A pair of members is compared in the methods that have both. The methods disagree on it if two put it in opposite orders, each by more than any stated margin, and it's otherwise too close to tell if one is within that margin. Signs are counted likewise. A percentage is null where the mean size is within the margin. Agreement between methods doesn't show that they're right.", "quantities": [{"quantity": "S 2p3/2 binding energy from the Fermi level, in eV", "methods_and_checks": ["Plane-wave PAW DFT in VASP 6.6.1, as the difference of total energies with and without a core hole, corrected on a surface for the hole's periodic images. Each functional takes the same structure, which r²SCAN+rVV10 in our DFT code relaxed, mostly from a learned potential's proposal. Each element's binding energies are tied to one measured line, so the functionals' agreement on their size shows little, and it's their changes between members that test them. The runs have a frozen core, and on our test molecules r²SCAN's 2p shifts of Al, Si, P and S were on average 6 to 7% larger than all-electron PySCF's, by up to 0.6 eV, and some metals' were off by as large a share or more. A small shift whose initial- and final-state parts nearly cancel can be off by a larger one. A member with unlike atoms of an element gives the sort that its note names. Unless the quantity names an element, that atom can be of another element from one member to the next, as the one that binds comes first. Outside metals each face has its own zero, its vacuum level, so a change of binding energy between faces includes that of their potentials, and spectra wouldn't show it as it stands. Members can differ in their site and coverage, and their own records have the known errors."], "members": [{"member": "Mo(110), with half a layer of O in threefold hollows (2×1)", "note": "2p3/2 of S in thiophene, bonded to 2 C, and to Mo of the surface; its sort is unchecked against measurements", "r²SCAN": 164.0, "RPBE": 163.99, "PBEsol": 163.96}, {"member": "Ru(0001), with a quarter layer of O in hcp hollows (2×2)", "note": "2p3/2 of S in thiophene, bonded to 2 C, and to Ru of the surface; its own record has a doubt; its sort is unchecked against measurements", "r²SCAN": 162.41, "RPBE": 162.47, "PBEsol": 162.51}], "agreement": {"margin": 0.1, "all methods": {"on_each_member's_sign": {"agree": 2, "disagree": 0}, "on_each_pair's_order": {"agree": 1, "disagree": 0}}, "RPBE against r²SCAN": {"on_each_member's_sign": {"agree": 2, "disagree": 0}, "on_each_pair's_order": {"agree": 1, "disagree": 0}, "mean_difference": 0.025, "mean_absolute_difference_as_percent_of_the_mean_size": 0.0, "mean_absolute_difference_in_changes_between_members_as_percent_of_their_mean_size": 4.4}, "PBEsol against r²SCAN": {"on_each_member's_sign": {"agree": 2, "disagree": 0}, "on_each_pair's_order": {"agree": 1, "disagree": 0}, "mean_difference": 0.03, "mean_absolute_difference_as_percent_of_the_mean_size": 0.0, "mean_absolute_difference_in_changes_between_members_as_percent_of_their_mean_size": 8.8}}}, {"quantity": "shift from free thiophene's S bonded to 2 C, in eV", "methods_and_checks": ["Plane-wave PAW DFT in VASP 6.6.1, as the difference of total energies with and without a core hole, corrected on a surface for the hole's periodic images. Each functional takes the same structure, which r²SCAN+rVV10 in our DFT code relaxed, mostly from a learned potential's proposal. Each element's binding energies are tied to one measured line, so the functionals' agreement on their size shows little, and it's their changes between members that test them. The runs have a frozen core, and on our test molecules r²SCAN's 2p shifts of Al, Si, P and S were on average 6 to 7% larger than all-electron PySCF's, by up to 0.6 eV, and some metals' were off by as large a share or more. A small shift whose initial- and final-state parts nearly cancel can be off by a larger one. A member with unlike atoms of an element gives the sort that its note names. Unless the quantity names an element, that atom can be of another element from one member to the next, as the one that binds comes first. Outside metals each face has its own zero, its vacuum level, so a change of binding energy between faces includes that of their potentials, and spectra wouldn't show it as it stands. Members can differ in their site and coverage, and their own records have the known errors."], "members": [{"member": "Mo(110), with half a layer of O in threefold hollows (2×1)", "note": "2p3/2 of S in thiophene, bonded to 2 C, and to Mo of the surface; counted from free thiophene's S bonded to 2 C; its sort is unchecked against measurements", "r²SCAN": -0.75, "RPBE": -0.89, "PBEsol": -0.78}, {"member": "Ru(0001), with a quarter layer of O in hcp hollows (2×2)", "note": "2p3/2 of S in thiophene, bonded to 2 C, and to Ru of the surface; counted from free thiophene's S bonded to 2 C; its own record has a doubt; its sort is unchecked against measurements", "r²SCAN": -2.22, "RPBE": -2.29, "PBEsol": -2.08}], "agreement": {"margin": 0.1, "all methods": {"on_each_member's_sign": {"agree": 2, "disagree": 0}, "on_each_pair's_order": {"agree": 1, "disagree": 0}}, "RPBE against r²SCAN": {"on_each_member's_sign": {"agree": 2, "disagree": 0}, "on_each_pair's_order": {"agree": 1, "disagree": 0}, "mean_difference": -0.105, "mean_absolute_difference_as_percent_of_the_mean_size": 7.1, "mean_absolute_difference_in_changes_between_members_as_percent_of_their_mean_size": 4.8}, "PBEsol against r²SCAN": {"on_each_member's_sign": {"agree": 2, "disagree": 0}, "on_each_pair's_order": {"agree": 1, "disagree": 0}, "mean_difference": 0.055, "mean_absolute_difference_as_percent_of_the_mean_size": 5.7, "mean_absolute_difference_in_changes_between_members_as_percent_of_their_mean_size": 11.6}}}, {"quantity": "C 1s binding energy from the Fermi level, in eV", "methods_and_checks": ["Plane-wave PAW DFT in VASP 6.6.1, as the difference of total energies with and without a core hole, corrected on a surface for the hole's periodic images. Each functional takes the same structure, which r²SCAN+rVV10 in our DFT code relaxed, mostly from a learned potential's proposal. Each element's binding energies are tied to one measured line, so the functionals' agreement on their size shows little, and it's their changes between members that test them. The runs have a frozen core, and on our test molecules r²SCAN's 2p shifts of Al, Si, P and S were on average 6 to 7% larger than all-electron PySCF's, by up to 0.6 eV, and some metals' were off by as large a share or more. A small shift whose initial- and final-state parts nearly cancel can be off by a larger one. A member with unlike atoms of an element gives the sort that its note names. Unless the quantity names an element, that atom can be of another element from one member to the next, as the one that binds comes first. Outside metals each face has its own zero, its vacuum level, so a change of binding energy between faces includes that of their potentials, and spectra wouldn't show it as it stands. Members can differ in their site and coverage, and their own records have the known errors."], "members": [{"member": "Mo(110), with half a layer of O in threefold hollows (2×1)", "note": "1s of C in thiophene, bonded to H, C and S; its sort is unchecked against measurements", "r²SCAN": 284.49, "RPBE": 284.44, "PBEsol": 284.51}, {"member": "Ru(0001), with a quarter layer of O in hcp hollows (2×2)", "note": "1s of C in thiophene, bonded to H, C and S, and to Ru of the surface; its own record has a doubt; its sort is unchecked against measurements", "r²SCAN": 284.04, "RPBE": 284.09, "PBEsol": 284.2}], "agreement": {"margin": 0.1, "all methods": {"on_each_member's_sign": {"agree": 2, "disagree": 0}, "on_each_pair's_order": {"agree": 1, "disagree": 0}}, "RPBE against r²SCAN": {"on_each_member's_sign": {"agree": 2, "disagree": 0}, "on_each_pair's_order": {"agree": 1, "disagree": 0}, "mean_difference": 0.0, "mean_absolute_difference_as_percent_of_the_mean_size": 0.0, "mean_absolute_difference_in_changes_between_members_as_percent_of_their_mean_size": 22.2}, "PBEsol against r²SCAN": {"on_each_member's_sign": {"agree": 2, "disagree": 0}, "on_each_pair's_order": {"agree": 1, "disagree": 0}, "mean_difference": 0.09, "mean_absolute_difference_as_percent_of_the_mean_size": 0.0, "mean_absolute_difference_in_changes_between_members_as_percent_of_their_mean_size": 31.1}}}, {"quantity": "shift from free thiophene's C bonded to H, C and S, in eV", "methods_and_checks": ["Plane-wave PAW DFT in VASP 6.6.1, as the difference of total energies with and without a core hole, corrected on a surface for the hole's periodic images. Each functional takes the same structure, which r²SCAN+rVV10 in our DFT code relaxed, mostly from a learned potential's proposal. Each element's binding energies are tied to one measured line, so the functionals' agreement on their size shows little, and it's their changes between members that test them. The runs have a frozen core, and on our test molecules r²SCAN's 2p shifts of Al, Si, P and S were on average 6 to 7% larger than all-electron PySCF's, by up to 0.6 eV, and some metals' were off by as large a share or more. A small shift whose initial- and final-state parts nearly cancel can be off by a larger one. A member with unlike atoms of an element gives the sort that its note names. Unless the quantity names an element, that atom can be of another element from one member to the next, as the one that binds comes first. Outside metals each face has its own zero, its vacuum level, so a change of binding energy between faces includes that of their potentials, and spectra wouldn't show it as it stands. Members can differ in their site and coverage, and their own records have the known errors."], "members": [{"member": "Mo(110), with half a layer of O in threefold hollows (2×1)", "note": "1s of C in thiophene, bonded to H, C and S; counted from free thiophene's C bonded to H, C and S; its sort is unchecked against measurements", "r²SCAN": -1.14, "RPBE": -1.29, "PBEsol": -1.15}, {"member": "Ru(0001), with a quarter layer of O in hcp hollows (2×2)", "note": "1s of C in thiophene, bonded to H, C and S, and to Ru of the surface; counted from free thiophene's C bonded to H, C and S; its own record has a doubt; its sort is unchecked against measurements", "r²SCAN": -1.47, "RPBE": -1.52, "PBEsol": -1.32}], "agreement": {"margin": 0.1, "all methods": {"on_each_member's_sign": {"agree": 2, "disagree": 0}, "on_each_pair's_order": {"agree": 1, "disagree": 0}}, "RPBE against r²SCAN": {"on_each_member's_sign": {"agree": 2, "disagree": 0}, "on_each_pair's_order": {"agree": 1, "disagree": 0}, "mean_difference": -0.1, "mean_absolute_difference_as_percent_of_the_mean_size": 7.7, "mean_absolute_difference_in_changes_between_members_as_percent_of_their_mean_size": 30.3}, "PBEsol against r²SCAN": {"on_each_member's_sign": {"agree": 2, "disagree": 0}, "on_each_pair's_order": {"agree": 1, "disagree": 0}, "mean_difference": 0.07, "mean_absolute_difference_as_percent_of_the_mean_size": 6.1, "mean_absolute_difference_in_changes_between_members_as_percent_of_their_mean_size": 48.5}}}, {"quantity": "shift from free thiophene's C bonded to H and 2 C, in eV", "methods_and_checks": ["Plane-wave PAW DFT in VASP 6.6.1, as the difference of total energies with and without a core hole, corrected on a surface for the hole's periodic images. Each functional takes the same structure, which r²SCAN+rVV10 in our DFT code relaxed, mostly from a learned potential's proposal. Each element's binding energies are tied to one measured line, so the functionals' agreement on their size shows little, and it's their changes between members that test them. The runs have a frozen core, and on our test molecules r²SCAN's 2p shifts of Al, Si, P and S were on average 6 to 7% larger than all-electron PySCF's, by up to 0.6 eV, and some metals' were off by as large a share or more. A small shift whose initial- and final-state parts nearly cancel can be off by a larger one. A member with unlike atoms of an element gives the sort that its note names. Unless the quantity names an element, that atom can be of another element from one member to the next, as the one that binds comes first. Outside metals each face has its own zero, its vacuum level, so a change of binding energy between faces includes that of their potentials, and spectra wouldn't show it as it stands. Members can differ in their site and coverage, and their own records have the known errors."], "members": [{"member": "Mo(110), with half a layer of O in threefold hollows (2×1)", "note": "1s of C in thiophene, bonded to H and 2 C; counted from free thiophene's C bonded to H and 2 C; its sort is unchecked against measurements", "r²SCAN": -0.86, "RPBE": -1.01, "PBEsol": -0.89}, {"member": "Ru(0001), with a quarter layer of O in hcp hollows (2×2)", "note": "1s of C in thiophene, bonded to H and 2 C, and to Ru of the surface; the mean of 1 at -1.40 and 1 at -0.80 in r²SCAN; counted from free thiophene's C bonded to H and 2 C; its own record has a doubt; its sort is unchecked against measurements", "r²SCAN": -1.1, "RPBE": -1.17, "PBEsol": -0.96}], "agreement": {"margin": 0.1, "all methods": {"on_each_member's_sign": {"agree": 2, "disagree": 0}, "on_each_pair's_order": {"agree": 0, "disagree": 0, "too_close_to_tell": 1}}, "RPBE against r²SCAN": {"on_each_member's_sign": {"agree": 2, "disagree": 0}, "on_each_pair's_order": {"agree": 1, "disagree": 0}, "mean_difference": -0.11, "mean_absolute_difference_as_percent_of_the_mean_size": 11.2, "mean_absolute_difference_in_changes_between_members_as_percent_of_their_mean_size": 33.3}, "PBEsol against r²SCAN": {"on_each_member's_sign": {"agree": 2, "disagree": 0}, "on_each_pair's_order": {"agree": 0, "disagree": 0, "too_close_to_tell": 1}, "mean_difference": 0.055, "mean_absolute_difference_as_percent_of_the_mean_size": 8.7, "mean_absolute_difference_in_changes_between_members_as_percent_of_their_mean_size": 70.8}}}, {"quantity": "shift from the substrate's own line, of a surface atom that the species has changed, in eV", "methods_and_checks": ["Plane-wave PAW DFT in VASP 6.6.1, as the difference of total energies with and without a core hole, corrected on a surface for the hole's periodic images. Each functional takes the same structure, which r²SCAN+rVV10 in our DFT code relaxed, mostly from a learned potential's proposal. Each element's binding energies are tied to one measured line, so the functionals' agreement on their size shows little, and it's their changes between members that test them. The runs have a frozen core, and on our test molecules r²SCAN's 2p shifts of Al, Si, P and S were on average 6 to 7% larger than all-electron PySCF's, by up to 0.6 eV, and some metals' were off by as large a share or more. A small shift whose initial- and final-state parts nearly cancel can be off by a larger one. A member with unlike atoms of an element gives the sort that its note names. Unless the quantity names an element, that atom can be of another element from one member to the next, as the one that binds comes first. Outside metals each face has its own zero, its vacuum level, so a change of binding energy between faces includes that of their potentials, and spectra wouldn't show it as it stands. Members can differ in their site and coverage, and their own records have the known errors."], "members": [{"member": "Mo(110), with half a layer of O in threefold hollows (2×1)", "note": "3d5/2 of surface Mo bonded to O and 10 Mo, and to S of the species; its sort is unchecked against measurements", "r²SCAN": 0.18, "RPBE": 0.13, "PBEsol": 0.14}, {"member": "Ru(0001), with a quarter layer of O in hcp hollows (2×2)", "note": "3d5/2 of surface Ru bonded to 9 Ru, and to C of the species; its own record has a doubt; its sort is unchecked against measurements", "r²SCAN": -0.42, "RPBE": -0.38, "PBEsol": -0.37}], "agreement": {"margin": 0.1, "all methods": {"on_each_member's_sign": {"agree": 2, "disagree": 0}, "on_each_pair's_order": {"agree": 1, "disagree": 0}}, "RPBE against r²SCAN": {"on_each_member's_sign": {"agree": 2, "disagree": 0}, "on_each_pair's_order": {"agree": 1, "disagree": 0}, "mean_difference": -0.005, "mean_absolute_difference_as_percent_of_the_mean_size": 15.0, "mean_absolute_difference_in_changes_between_members_as_percent_of_their_mean_size": 15.0}, "PBEsol against r²SCAN": {"on_each_member's_sign": {"agree": 2, "disagree": 0}, "on_each_pair's_order": {"agree": 1, "disagree": 0}, "mean_difference": 0.005, "mean_absolute_difference_as_percent_of_the_mean_size": 15.0, "mean_absolute_difference_in_changes_between_members_as_percent_of_their_mean_size": 15.0}}}]}